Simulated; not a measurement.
{"formula": "Cu2Al2SeS3", "space_group": "C2", "property": "surface energy and band edges", "of": {"face": "(1 1 0)", "terminations": ["Se, with Al at 0.62 Å beneath it as cut", "Cu, with S at 0.56 Å and Cu at 1.27 Å beneath it as cut"]}, "method": {"name": "r²SCAN on a slab, with HSE06 for the band edges that are marked so", "program": "dft", "known_error": "In our tests on ten faces, ionisation energies were on average 0.4 eV off in HSE06 and 0.8 in r²SCAN, and up to 1.1 and 1.7 too low (MgO), and seven faces' affinities 0.3 and 0.4 eV off on average, and up to 0.9 and 1.2; the surface energy is untested."}, "notes": ["The cut breaks 6.3 Cu–Se (2.44 Å), 3.1 Al–S (2.28 Å) and 3.1 Cu–S (2.30 Å) bonds per nm², for the two new faces together.", "The slab's two sides differ, so its energy and stress are their means, and any pair of numbers is in the order of the terminations.", "The slab is bare and stoichiometric. A learned potential (PET-OMat) chose its cut and starting positions, from which r²SCAN relaxed it, with its middle held. A reconstruction may have been missed.", "The remaining notes are on the crystal's structure and ground state.", "r²SCAN puts Cu's and Ag's filled d levels too high, so such a compound's gap is typically 0.6 to 1.1 eV too narrow, and can close."], "caution": "Some of these results are doubtful; see the notes after them.", "values": {"mean_surface_energy_J_per_m2": 0.57, "ionisation_energy_eV": [5.58, 5.34], "electron_affinity_eV": [3.56, 3.32], "ionisation_energy_hse06_eV": [6.23, 6.05], "electron_affinity_hse06_eV": [3.38, 3.2], "mean_tensile_surface_stress_averaged_over_directions_N_per_m": 0.0, "outer_atoms_move_out_from_slab_middle_A": [{"Se": 0.05}, {"Cu": -0.89}]}, "structure": {"cell": {"a": 11.871, "b": 5.365, "c": 5.369, "beta": 116.57}, "sites": [["Cu", "4c", 0.1321, 0, 0.8676], ["Al", "4c", 0.1274, 0.5205, 0.3839], ["Se", "2a", 0, 0.2625, 0], ["S", "2b", 0, 0.7578, 0.5], ["S", "4c", 0.2501, 0.2652, 0.7413]], "relaxed_in": "r²SCAN", "starting_structure": "a calculated one from the Open Quantum Materials Database", "slab": {"atoms": 40, "thickness_A": 23.9, "surface_cell": {"a": 5.37, "b": 6.51, "gamma": 114.1}}}, "ground_state": {"method": "r²SCAN", "program": "dft", "energy_above_hull_meV_per_atom": 5, "magnetic_order": "none"}, "notes_on_the_results": {"notes": ["Relaxing moves Cu atoms by up to 1.0 Å, so the values are of a face that has rearranged, and may no longer end as it was cut.", "Another cut of this face gives 0.61 J/m², as the mean of its two sides."]}, "run_times": {"this_property": ["The learned potential PET-OMat, first guess at the structure, which DFT may not use (8 atoms): 10 s on 4 vCPUs (Intel Xeon).", "The learned potential PET-OMat, screening and relaxations of candidate slabs, 3 runs (at most 128 atoms): from 56 s (1 face) to 3.5 min (15 faces) on 16 vCPUs, summing to 5.3 min.", "r²SCAN single point, 10 runs (16 k-points, cell with vacuum): from 18 s (24 atoms) to 29 s (40 atoms) on 16 vCPUs (AMD EPYC), summing to 4.3 min.", "r²SCAN single point, 9 runs: from 6 s (8 atoms, 96 k-points) to 68 s (24 atoms, 16 k-points, cell with vacuum) on 4 vCPUs, summing to 3.8 min.", "r²SCAN relaxation in a fixed cell (24 atoms, 9 k-points, cell with vacuum, 5 steps): 31 s on 4 vCPUs (AMD EPYC 9R45).", "r²SCAN relaxation in a fixed cell, 7 runs (9 k-points, cell with vacuum): from 18 s to 30 s (both of those: 24 atoms, 5 steps) on 16 vCPUs, summing to 2.8 min.", "r²SCAN single point with band energies, 4 runs (40 atoms, 16 k-points, bands at 29 k-points, cell with vacuum): 56 to 83 s each on 16 vCPUs (AMD EPYC), summing to 4.5 min.", "r²SCAN single point with band energies, 2 runs (8 atoms, bands at 1 k-point): 9 s (48 k-points) and 10 s (60 k-points) on 4 vCPUs (AMD EPYC).", "HSE06 single point with band energies (8 atoms, 60 k-points, bands at 2 k-points): 20 s on 16 vCPUs (AMD EPYC).", "HSE06 single point, 4 runs (24 atoms, 6 k-points, cell with vacuum): 3.2 to 4.4 min each on 16 vCPUs (AMD EPYC), summing to 16 min.", "Together these used 9.2 vCPU-hours.", "These runs were for 4 cuts of its faces together."]}}